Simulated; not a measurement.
{"formula": "Ru2AlSn", "space_group": "P4/mmm", "property": "orbital make-up of the electronic states", "method": {"name": "r²SCAN, with Löwdin's projections of the states", "program": "our DFT code", "known_error": "In our tests on 61 crystals, our DFT code and VASP agreed within 0.05 eV on a centre and 1 point on a share nine times in ten, but another choice of orbitals often changes a share by 10 to 60% of itself, and typically moves a centre by 0.1 eV, or by 0.3 for an early metal's d and 0.7 for a metal's p."}, "notes": ["Our DFT code projects the states on free atoms' orbitals, made orthogonal by Löwdin's method, and our own script averages over energy, so counts and shares are approximate.", "A shell's centre is the mean energy of the middle 80% of its filled states, over all its element's atoms, and its marks are the means around their 10% and 90% points. Its count includes its share of the bonds, so a formally empty shell has one too.", "Energies are from the Fermi level, and states are counted down to −12 eV, or −17 for Al 3p, Sn 5s and Sn 5p. A shell may have gaps between its marks, so its centre is a mean and needn't be a level. Weight in a distant band can pull a mark far out, and the centre too.", "Densities of states are of both spins, and are converged to about 5%, except beside narrow peaks and in dips. Those at the Fermi level are averaged over about 0.1 eV, so beside a steep edge they take in its tail.", "The rest of the states lies in shells that aren't named, such as most elements' outer s, or in no orbital, as between the atoms. Most metals' empty p shells aren't projected on, so their neighbours' counts and shares take in part of that weight.", "These states are calculated without spin–orbit coupling, which would split Sn 5p."], "structure": {"cell": {"a": 3.098, "c": 6.162}, "sites": [["Ru", "2g", 0, 0, 0.2395], ["Al", "1c", 0.5, 0.5, 0], ["Sn", "1d", 0.5, 0.5, 0.5]], "relaxed_in": "r²SCAN", "starting_structure": "a calculated one from the Alexandria database"}, "values": {"filled_shells": {"Ru 4d": {"electrons_per_atom": 7.7, "centre_eV": -2.1, "lower_mark_eV": -4.9, "upper_mark_eV": -0.5}, "Al 3p": {"electrons_per_atom": 2.0, "centre_eV": -3.73, "lower_mark_eV": -7.4, "upper_mark_eV": -1.1}, "Sn 5s": {"electrons_per_atom": 1.1, "centre_eV": -8.86, "lower_mark_eV": -11.0, "upper_mark_eV": -5.7}, "Sn 5p": {"electrons_per_atom": 2.4, "centre_eV": -4.48, "lower_mark_eV": -8.2, "upper_mark_eV": -1.6}}, "states_at_the_fermi_level_per_eV_per_atom": 0.34, "mean_states_per_eV_per_atom_in_ranges_from_the_fermi_level": {"−1.5 to 0 eV": 1.16, "−0.3 to 0 eV": 0.7, "0 to 0.3 eV": 0.26, "0 to 1.5 eV": 0.21}, "shares_at_the_fermi_level_percent": {"Ru 4d": 77, "Al 3p": 8, "Sn 5p": 7, "Sn 5s": 1, "the rest": 7}, "states_at_the_fermi_level_per_eV_per_atom_of_its_element": {"Ru 4d": 0.53, "Al 3p": 0.11, "Sn 5s": 0.016, "Sn 5p": 0.094}}, "ground_state": {"method": "r²SCAN", "program": "our DFT code", "energy_above_hull_meV_per_atom": 28, "magnetic_order": "none"}, "notes_on_the_results": {"notes": ["Within 1.5 eV of the Fermi level the density of states, per eV and atom and averaged over about 0.1 eV, is highest (1.56) at −1.00 eV. It stays above half of that from −2.28 to −0.18 eV, which reaches beyond those 1.5 eV. Within 1.5 eV of the Fermi level it is lowest (0.15) at +0.90 eV.", "The remaining notes are on the crystal's structure and ground state.", "Another structure of this formula, one built by analogy with a form of Ru₂AlGe, in space group Fm-3m, lies 24 meV per atom below the crystal."]}, "run_times": {"this_property": ["Our DFT code, r²SCAN single point with density of states (4 atoms, 726 k-points, 4,851-point k-mesh for the density of states): 24 s on 4 vCPUs (Intel Xeon)."]}}